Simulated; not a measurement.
{"formula": "CuFeBr2Cl2", "space_group": "P1", "property": "orbital make-up of the electronic states", "method": {"name": "r²SCAN+U+rVV10 (U = 2.5 eV on Fe), with Löwdin's projections of the states", "program": "our DFT code", "known_error": "In our tests on eleven compounds of Cr to Ni, VASP's U, which acts on other orbitals than our DFT code's, gave the d states 1 to 9 points more of the valence edge, in one made the lowest empty state another band's, and moved the d states' centre up by up to 0.4 eV and the anion's p down by up to 0.6 in the five where those were compared, while another choice of orbitals often changes a share by 10 to 60% of itself."}, "notes": ["Our DFT code projects the states on free atoms' orbitals, made orthogonal by Löwdin's method, and our own script averages over energy, so counts and shares are approximate.", "A shell's centre is the mean energy of the middle 80% of its filled states, over all its element's atoms, and its marks are the means around their 10% and 90% points. Its count includes its share of the bonds, so a formally empty shell has one too.", "Energies are from the valence-band top, and states are counted down to −12 eV, or −17 for Br 4p and Cl 3p. A shell may have gaps between its marks, so its centre is a mean and needn't be a level. Weight in a distant band can pull a mark far out, and the centre too.", "The U lowers the filled states of the shell that it acts on and raises the empty ones, so these figures depend on its size.", "The shares of the highest filled and the lowest empty state are means over any states that are degenerate with them. Those within 0.3 eV can differ, since a flatter band nearby can outweigh that state.", "The rest of the states lies in shells that aren't named, such as most elements' outer s, or in no orbital, as between the atoms. Most metals' empty p shells aren't projected on, so their neighbours' counts and shares take in part of that weight.", "These states are calculated without spin–orbit coupling, which would split Br 4p.", "The remaining notes are on the crystal's structure and ground state.", "r²SCAN binds monovalent Cu in halides too weakly against divalent Cu and the metal, by 0.3 to 0.5 eV for each Cu atom in our tests against measurement. So it makes the real CuCl, CuBr and CuI unstable, and halides with less Cu too stable.", "In our tests on five chlorides and bromides, the gap in r²SCAN with a U was up to 1.5 eV too narrow.", "r²SCAN+U+rVV10 can choose the wrong magnetic order, or give one to a crystal that really has none."], "structure": {"cell": {"a": 5.421, "b": 5.423, "c": 6.444, "alpha": 114.19, "beta": 114.29, "gamma": 90.13}, "sites": [["Cu", "1a", 0, 0, 0], ["Fe", "1a", 0.2383, 0.7645, 0.4999], ["Br", "1a", 0.3803, 0.3944, 0.2492], ["Br", "1a", 0.6171, 0.1455, 0.7493], ["Cl", "1a", 0.1272, 0.6439, 0.7477], ["Cl", "1a", 0.8809, 0.8807, 0.2518]], "relaxed_in": "r²SCAN+U+rVV10 (U = 2.5 eV on Fe)", "starting_structure": "a calculated one from the Open Quantum Materials Database"}, "values": {"filled_shells": {"Cu 3d": {"electrons_per_atom": 9.7, "centre_eV": -0.76, "lower_mark_eV": -3.0, "upper_mark_eV": -0.1}, "Fe 3d": {"electrons_per_atom": 6.0, "centre_eV": -6.23, "lower_mark_eV": -7.1, "upper_mark_eV": -2.1}, "Br 4p": {"electrons_per_atom": 5.5, "centre_eV": -2.84, "lower_mark_eV": -4.6, "upper_mark_eV": -1.0}, "Cl 3p": {"electrons_per_atom": 5.5, "centre_eV": -3.52, "lower_mark_eV": -5.2, "upper_mark_eV": -1.6}}, "shares_within_0.3_eV_of_the_valence_band_top_percent": {"Cu 3d": 69, "Br 4p": 15, "Cl 3p": 10, "Fe 3d": 3, "the rest": 2}, "shares_within_0.3_eV_of_the_conduction_band_bottom_percent": {"Fe 3d": 76, "Br 4p": 10, "Cl 3p": 7, "Cu 3d": 4, "the rest": 3}, "shares_of_the_highest_filled_state_percent": {"Cu 3d": 70, "Br 4p": 16, "Cl 3p": 13, "the rest": 1}, "shares_of_the_lowest_empty_state_percent": {"Fe 3d": 72, "Br 4p": 12, "Cl 3p": 8, "Cu 3d": 5, "the rest": 3}}, "ground_state": {"method": "r²SCAN+U+rVV10", "program": "our DFT code", "energy_above_hull_meV_per_atom": 92, "magnetic_order": "antiferromagnetic"}, "run_times": {"this_property": ["Our DFT code, r²SCAN+U+rVV10 single point with density of states (12 atoms, 75 k-points, 600-point k-mesh for the density of states, spin-polarised): 6.3 min on 16 vCPUs (Intel Xeon)."]}}